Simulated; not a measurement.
{"formula": "Cd4Te3Se", "space_group": "P-43m", "property": "point defect", "of": {"defect": "N on Se's site"}, "method": {"name": "r²SCAN+rVV10 supercell at one k-point, searched from several starting structures in PBEsol, corrected for its size, and set against HSE06's band edges", "program": "VASP 6.6.1, with our DFT code for the band edges and the permittivity, and pydefect 0.10.1 for the correction", "known_error": "Twenty-four acceptors' levels were 0.26 eV from measured ones on average, and mostly too deep; formation energies were 0.5 eV off for Schottky and Frenkel pairs, nearly all in halides, and a like calculation of neutral oxygen vacancies was 0.8 eV off."}, "notes": ["Charges from +1 to −1 were calculated, in a supercell of 48 atoms whose images lie 11.1 Å apart. There, at one mean-value k-point, away from Γ, VASP relaxed seven defect structures with PBEsol, and then, with r²SCAN+rVV10, the best at each charge that the defect held. A relaxation stops, often at its first step in the second functional, once it is predicted to gain under 4 meV more in the first or 8 meV in the second, and that gain is counted. One that runs out of steps may have up to 50 meV left. The size correction (after Kumagai and Oba) uses a static permittivity of 10.5.", "N₂ is taken as no richer than at 1000 K and 1 bar, and all else is at 0 K.", "Only the nearest neighbours are listed, so longer bonds may be left out.", "The remaining notes are on the crystal's structure and ground state.", "Without spin–orbit coupling, a narrow gap in r²SCAN+rVV10 of a compound of Sb, Te, Hg or Tl can be too wide as well as too narrow.", "With spin–orbit coupling a gap in r²SCAN+rVV10 is usually too narrow, so it needn't be nearer the real one than the gap without."], "caution": "Some of these results are doubtful; see the notes after them.", "structure": {"cell": {"a": 6.414}, "sites": [["Cd", "4e", 0.2409, 0.2409, 0.2409], ["Te", "3c", 0, 0.5, 0.5], ["Se", "1a", 0, 0, 0]], "relaxed_in": "r²SCAN+rVV10", "starting_structure": "an ordered model of a disordered alloy, made by putting other elements into a structure from the Materials Project or the Crystallography Open Database and relaxing it with the learned potential PET-OMat"}, "values": {"host_band_gap_eV": 1.44, "stable_charges": [0, -1], "transition_levels": [{"charges": "0/-1", "above_valence_band_eV": 0.08, "below_conduction_band_eV": 1.36, "kind": "shallow acceptor"}], "formation_energy_with_fermi_level_at_valence_band_top_eV": {"0": 3.48, "-1": 3.56}, "formation_energy_with_fermi_level_in_mid_gap_eV": 2.84, "growth_for_these_energies": {"favours_the_defect": "most", "chemical_potentials_from_elements_at_0_K_eV": {"N": -1.03, "Se": -1.45}, "in_equilibrium_with": ["the phases into which the crystal would decompose, in its place", "elemental Cd", "N₂ gas at 1000 K and 1 bar", "solid CdTe from the Materials Project"]}}, "ground_state": {"method": "r²SCAN+rVV10", "program": "our DFT code", "energy_above_hull_meV_per_atom": 11, "magnetic_order": "none"}, "notes_on_the_results": {"notes": ["Aligned by the mean electrostatic potential, HSE06's valence-band top lies 0.23 eV below r²SCAN+rVV10's, and its conduction-band bottom 0.20 eV above r²SCAN+rVV10's, whose gap is 1.01 eV with the supercell's settings. These values leave out spin–orbit coupling, which narrows the ground state's gap by 0.23 eV. Unless it is said below, a deep level stays put while those edges move, so its depth changes by that edge's shift.", "The level (0/−1) is shallow: no deeper state of its hole was found by a search that began in PBEsol, and a hydrogen-like model with a calculated band mass of 0.62 free-electron masses binds it by roughly 0.078 eV.", "At a charge of −1, it has 4 Cd at 2.19 Å, where Se had 4 Cd at 2.68 Å.", "These energies put the crystal 11 meV per atom above its competing phases of other formulas, which is within the functional's error, so it is taken as level with them, which narrows the chemical potentials' range or fixes them.", "At a charge of +1 at least one starting structure didn't settle, or rearranged the whole cell, and is left out.", "With the Fermi level at the valence-band top, the formation energy is 3.94 eV at a charge of +1. By these runs that charge is never stable, and in a larger cell the defect may not keep it.", "Another form of this crystal is 3 meV per atom lower, so this one may be unstable to a distortion that this supercell can't hold."]}, "run_times": {"this_property": ["Our DFT code, r²SCAN single point, 2 runs (8 atoms): 7 s (32 k-points) and 11 s (128 k-points) on 4 vCPUs (AMD EPYC).", "Our DFT code, r²SCAN single point with band energies, 3 runs (8 atoms): from 4 s (32 k-points, bands at 2 k-points) to 10 s (5×5×5 k-mesh, bands at 4 k-points) on 4 vCPUs (AMD EPYC), summing to 21 s.", "Our DFT code, HSE06 single point (8 atoms, 54 k-points): 25 s on 16 vCPUs (AMD EPYC).", "Our DFT code, r²SCAN DFPT Γ-point phonons, permittivity and Born charges with their ground state (8 atoms, 5×5×5 k-mesh, 7×7×7 k-mesh for the density and further k-points of its own for the field's response): 68 s on 16 vCPUs (AMD EPYC).", "pydefect, finite-size charge corrections, 10 runs: 2 to 3 s each on 4 vCPUs, summing to 22 s.", "Its runs, timed or not, include those on the perfect crystal, and any on an element, but not those behind its hull of competing phases."]}}